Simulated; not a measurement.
{"formula": "MgAg2Ga", "space_group": "Fm-3m", "property": "optical response and colour of a metal", "method": {"name": "r²SCAN", "program": "dft", "known_error": "In our tests on 21 metals, its reflectance near 633 nm missed the measured one by 4 percentage points in the median, but by 19 to 28 in copper, TiN and AuAl₂, and in an earlier test by 38 in VN."}, "notes": ["The spectrum is that of independent particles, without local fields or spin–orbit coupling. The free electrons' damping isn't calculated, but taken as 0.1 eV. The transitions between bands are smeared by 0.1 eV, and their lifetimes, which would smooth peaks and dips, are left out.", "A reflectance is a flat surface's at normal incidence, and the colour is that of its mirror reflection in daylight. They and ε are means over polarisations. The film is free-standing and has that mean ε, and the sunlight is AM1.5G. The sphere is far smaller than the wavelength, and a value for a range is a mean over photon energy.", "r²SCAN puts the filled d bands of Ag too high, so any transitions from them begin too low, in a true metal by some tenths of an eV.", "The lowest plasmon is taken as the first energy at which ε₁ rises through zero with an ε₂ under 2, or under 5 if that zero is sharp. The strongest peak of energy loss can lie far higher. Over 8 eV ε₁ often grazes zero, so the plasmon can be many eV wide, and another zero could have counted. Its energy hasn't been tested against measurement."], "values": {"unscreened_plasma_energy_of_free_electrons_eV": 7.66, "lowest_plasmon_eV": 10.1, "interband_onset_eV": null, "reflectance_percent": {"450 nm": 66, "550 nm": 61, "633 nm": 55, "650 nm": 53}, "permittivity_at_633_nm": {"ε1": 5.5, "ε2": 26}, "interband_ε2": {"0.5 eV": 25, "0.75 eV": 15, "1 eV": 4.5, "1.25 eV": 2.2, "1.5 eV": 3.0, "2 eV": 27, "3 eV": 18, "5 eV": 2.3}, "colour_CIELAB": {"L*": 82, "a*": -2, "b*": -4, "C*": 5}, "sunlight_absorbed_by_an_opaque_piece_percent": 30, "daylight_through_a_10_nm_film_percent": 15, "absorption_of_a_small_sphere_in_water_um2_per_um3": {"400 to 700 nm": 10, "700 to 1350 nm": 7.5}, "mean_interband_ε2_from_800_to_2500_nm": 9.0}, "structure": {"cell": {"a": 6.477}, "sites": [["Mg", "4a", 0, 0, 0], ["Ag", "8c", 0.25, 0.25, 0.25], ["Ga", "4b", 0.5, 0.5, 0.5]], "relaxed_in": "r²SCAN", "starting_structure": "a calculated one from the Open Quantum Materials Database"}, "ground_state": {"method": "r²SCAN", "program": "dft", "energy_above_hull_meV_per_atom": 8, "magnetic_order": "none"}, "notes_on_the_results": {"notes": ["The mean ε₁ first rises through zero at 1.57 eV, but with an ε₂ of 6.6 that is too damped to count as a plasmon. The lowest zero that is sharp, or has little loss, is the plasmon at 10.10 eV.", "Up to 8 eV, the mean ε₂ of the transitions between bands has a local peak of 28 at 2.2 eV. It is already over 1 at 0.3 eV, the lowest energy that is looked at, so no onset is given. A clear window, in which it stays under 1 just above the plasmon, is looked for only where the plasmon lies under 5 eV.", "Between 0.5 and 5 eV, a small sphere of it in water absorbs with its most prominent peak at 1.51 eV, where its cross-section for each volume is 33 μm² per μm³ and ε is −4.1 + 4.9i. By 5 eV that cross-section has risen further, to 227. The sphere's plasmon needs ε₁ near −3.5 and a small ε₂."]}, "run_times": {"this_property": ["r²SCAN single point with independent-particle optics (4 atoms, 1,024 k-points, 52 bands, k·p interpolation between the k-points): 20 s on 4 vCPUs (AMD EPYC)."]}}